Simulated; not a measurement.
{"formula": "Au2MnAl", "space_group": "P4/mmm", "property": "Bader charges", "method": {"name": "r²SCAN, with Bader's analysis of the density", "program": "our DFT code", "known_error": "In our tests on over 100 crystals, our DFT code's and VASP's mean charges of an element differed by 0.01 e in the median, and by about 0.3 e at most, in perchlorates, where our DFT code's match a calculation with all the electrons."}, "notes": ["A Bader charge is not an oxidation state: in a salt it's usually smaller, and in an alloy it also counts how the atoms share the space.", "Our own script averages the atoms' charges, and gives any maximum of the density on a bond between two like atoms of a non-metal or metalloid to those atoms.", "Electrons between the atoms, as in an electride, count as an atom's unless the density has a maximum there.", "The values leave out spin–orbit coupling.", "The remaining notes are on the crystal's structure and ground state.", "r²SCAN can give a metal moments that are too large, or that the real one lacks, and can choose the wrong order."], "structure": {"cell": {"a": 4.33, "c": 3.438}, "sites": [["Au", "2e", 0, 0.5, 0.5], ["Mn", "1a", 0, 0, 0], ["Al", "1c", 0.5, 0.5, 0]], "relaxed_in": "r²SCAN", "starting_structure": "a calculated one from the Open Quantum Materials Database"}, "values": {"mean_charges_e": {"Au": -1.32, "Mn": 0.96, "Al": 1.69}, "mean_basin_volumes_Å3": {"Au": 22.8, "Mn": 11.0, "Al": 7.8}}, "ground_state": {"method": "r²SCAN", "program": "our DFT code", "energy_above_hull_meV_per_atom": 14, "magnetic_order": "antiferromagnetic"}, "run_times": {"this_property": ["Our DFT code, r²SCAN single point with Bader charges (8 atoms, 640 k-points, spin-polarised): 68 s on 4 vCPUs (AMD EPYC)."]}}